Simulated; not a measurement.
{"formula": "K3Na2AlF9", "space_group": "P-3m1", "property": "electric field gradients and quadrupole couplings", "method": {"name": "r²SCAN", "program": "dft", "known_error": "In our tests on 74 crystals, none a known magnet or with a U, 83 quadrupole couplings lay typically 10% from the measured ones, but small ones can be far off, and in four salts with nearly degenerate d orbitals Fe's Mössbauer splittings were mostly 1.6 to 3 times too large."}, "notes": ["The gradients are for atoms at rest. Vzz is the tensor's principal value of largest size. A coupling is the size of eQVzz/h, for the isotope's tabulated quadrupole moment Q (Stone, IAEA, INDC(NDS)-0833, 2021). A site's number counts its element's sites in the structure's order.", "The gradients are those of the magnetic state, whose order, uneven filling of the orbitals or slight distortion can give a site a gradient or an asymmetry that the structure's symmetry forbids. Where it makes a site's atoms differ, the largest is given. An NQR line leaves out the hyperfine field of that order, which would split it.", "The remaining notes are on the crystal's structure and ground state.", "r²SCAN can give a metal moments that are too large, or that the real one lacks, and can choose the wrong order."], "caution": "Some of these results are doubtful; see the notes after them.", "structure": {"cell": {"a": 5.718, "c": 7.389}, "sites": [["K", "1a", 0, 0, 0], ["K", "2d", "1/3", "2/3", 0.3292], ["Na", "2d", "1/3", "2/3", 0.8014], ["Al", "1b", 0, 0, 0.5], ["F", "3e", 0.5, 0, 0], ["F", "6i", 0.149, 0.851, 0.6413]], "relaxed_in": "r²SCAN", "starting_structure": "a calculated one from the Alexandria database"}, "values": {"sites": {"K1": {"Vzz_1e21_V_per_m2": 0.83, "asymmetry": 0.0, "isotope": "39K", "quadrupole_coupling_size_MHz": 1.21, "highest_NQR_line_MHz": 0.605}, "K2": {"Vzz_1e21_V_per_m2": 0.43, "asymmetry": 0.0, "isotope": "39K", "quadrupole_coupling_size_MHz": 0.633, "highest_NQR_line_MHz": 0.317}, "Na": {"Vzz_1e21_V_per_m2": -0.34, "asymmetry": 0.0, "isotope": "23Na", "quadrupole_coupling_size_MHz": 0.848, "highest_NQR_line_MHz": 0.424}, "Al": {"Vzz_1e21_V_per_m2": -0.01}, "F1": {"Vzz_1e21_V_per_m2": 15.2, "asymmetry": 0.13}, "F2": {"Vzz_1e21_V_per_m2": 5.56, "asymmetry": 0.01}}}, "ground_state": {"method": "r²SCAN", "program": "dft", "energy_above_hull_meV_per_atom": 44, "magnetic_order": "ferromagnetic", "kind_of_order_is_decided_in_this_method": false}, "notes_on_the_results": {"notes": ["By Löwdin's projections, Al's p orbital along the axis of Vzz holds 0.39 electrons, and the two across it 0.39 each on average. These counts move charge from anions to cations, so they compare only between sites with like neighbours, and to about 0.03 electron. In our tests an imbalance of under 0.2 electron followed the gradient poorly.", "At K1, K2, Na, F1 and F2, a coarser mesh of k-points may change the gradient by up to a quarter, or by 0.04 × 10²¹ V/m² where it is small.", "At Al the asymmetry comes out as 0.00, with Vzz along c, and 27Al's coupling and highest NQR line as 0.021 and 0.006 MHz. Only Vzz is given as a value, and it shows only that the gradient is near zero, since in a metal so small a one may be mostly the k-mesh's noise.", "The remaining notes are on the crystal's structure and ground state.", "The magnetic order is undecided, since the lowest states are too close to rank with confidence.", "The ground state's Fermi level lies about 0.2 eV below a gap of about 7.7 eV, with 1 hole between them for every 15 atoms. The crystal's carriers and moments are those of holes in its anions' p bands. A functional without exact exchange spreads such holes too far, and so can a hybrid on the same symmetric structure. A real crystal would probably trap them, on single anions or in bonds between two, and not be a magnetic metal."]}, "run_times": {"this_property": ["r²SCAN single point with electric field gradients, 2 runs (15 atoms, spin-polarised): 22 s (525 k-points) and 46 s (972 k-points) on 16 vCPUs (Intel Xeon).", "r²SCAN single point (15 atoms, 486 k-points, spin-polarised): 31 s on 16 vCPUs (Intel Xeon).", "Together these used 26 vCPU-minutes."]}}